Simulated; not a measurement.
{"formula": "LiH", "space_group": "Fm-3m", "property": "relaxed structure and ground state", "method": {"name": "r²SCAN", "program": "dft", "in_general": "The crystal is relaxed with density functional theory in a plane-wave PAW code, using r²SCAN, a meta-GGA functional, with spin. DFT starts from a learned potential's guess (PET-MAD or PET-OMat) where that lies near the starting structure, and from the starting structure too where the guess goes far. A few collinear magnetic orders are tried wherever a moment survives, and the relaxation keeps the starting symmetry unless such an order lowers it. All this is at 0 K, for perfectly ordered crystals, without zero-point energy, spin–orbit coupling, a Hubbard U or long-range dispersion forces."}, "values": {"volume_Å3_per_atom": 8.04, "density_g_per_cm3": 0.82, "formation_energy_eV_per_atom": -0.468, "cohesive_energy_eV_per_atom": 2.42, "band_gap_eV": 3.63, "least_direct_gap_eV": 3.63, "magnetic_order": "none"}, "structure": {"cell": {"a": 4.006}, "sites": [["Li", "4a", 0, 0, 0], ["H", "4b", 0.5, 0.5, 0.5]], "relaxed_in": "r²SCAN", "starting_structure": "a measured one, of the deuterated compound, from the Crystallography Open Database", "before_relaxation": {"space_group": "Fm-3m", "cell": {"a": 4.074}, "sites": [["Li", "4a", 0, 0, 0], ["H", "4b", 0.5, 0.5, 0.5]]}}, "measured": ["Measured at an unlisted temperature: a = 4.074 Å (Wu et al., Acta Crystallographica B, 2007; COD 2102764). That crystal had deuterium in place of hydrogen. The relaxed volume is 4.9% smaller."], "notes_on_the_results": {"notes": ["Relaxed LiH: space group Fm-3m, 2 atoms in the primitive cell, 8.04 Å³ per atom, 0.82 g/cm³", "Neighbours: Li has 6 H at 2.00 Å [LiH₆ octahedron]. H has 6 Li at 2.00 Å. The shortest Li–Li distance is 2.83 Å.", "Formation energy: −0.468 eV per atom, from bcc Li (space group Im-3m) and H₂ molecules.", "Cohesive energy: 2.42 eV per atom, from free atoms. The elements' own are Li 1.58, H 2.34.", "Magnetism: no moments survive from a start with parallel spins.", "Band gap (r²SCAN): 3.63 eV, direct, at X."]}, "run_times": {"this_calculation": ["r²SCAN single point, 2 runs (2 atoms): 1 s (8×8×8 k-mesh, spin-polarised) and 1 s (13×13×13 k-mesh) on 4 vCPUs (Intel Xeon).", "r²SCAN relaxation (2 atoms, 8×8×8 k-mesh, 3 steps): 1 s on 4 vCPUs (Intel Xeon).", "r²SCAN single point with band energies, 2 runs (2 atoms, 8×8×8 k-mesh): 1 s (bands at 133 k-points) and 1 s (bands at 12 k-points) on 4 vCPUs (Intel Xeon).", "Together these used 20 vCPU-seconds."]}}